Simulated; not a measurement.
{"formula": "V2IrB2", "space_group": "Pnnm", "property": "dilute substitutional solute", "of": {"solute": "N", "on_the_site_of": "B"}, "method": {"name": "r²SCAN supercell, relaxed in a fixed cell and corrected for its strain", "program": "dft", "known_error": "In pure non-magnetic metals, plain r²SCAN missed 22 measured heats of solution by 0.13 eV on average and up to 0.5, 32 changes of volume by 0.6 Å³ and up to 3.8, with transition metals' the worst, and 18 bindings with a vacancy by 0.07 eV and up to 0.2, and all three heats at saturation were 0.3 to 0.7 eV too high; no compound was checked."}, "notes": ["One atom of N took the place of one of B in a supercell of 80 atoms that repeats every 9.4 Å, and the atoms were relaxed in the fixed cell. Each of two unlike sites was calculated.", "An element's sites are numbered in the order in which the structure lists them.", "The values leave out spin–orbit coupling."], "structure": {"cell": {"a": 7.134, "b": 9.226, "c": 3.074}, "sites": [["V", "4g", 0.0737, 0.1397, 0], ["V", "4g", 0.3153, 0.8677, 0], ["Ir", "4g", 0.1274, 0.6043, 0], ["B", "4g", 0.3755, 0.2678, 0], ["B", "4g", 0.3854, 0.4604, 0]], "relaxed_in": "r²SCAN", "starting_structure": "a calculated one from the Materials Project"}, "values": {"replaces": "B", "site": ["B", "4g", 0.3755, 0.2678, 0], "heat_of_solution_from_its_element_eV": 1.16, "chemical_potential_of_the_replaced_atom_for_that_heat_from_its_element_eV": -0.67, "heat_of_solution_at_saturation_eV": 3.25, "change_of_volume_Å3_per_solute_atom": 1.2}, "ground_state": {"method": "r²SCAN", "program": "dft", "energy_above_hull_meV_per_atom": 50, "magnetic_order": "none"}, "notes_on_the_results": {"notes": ["Its heat of solution on B1 is 1.16 eV, counted from N₂ molecules. By these energies the host lies above a mixture of other phases, and so can't grow in equilibrium. The conditions that those would set stand in for its growth, with a chemical potential, counted from the element at 0 K, of −0.67 eV for B. The heat would be 1.35 eV on B2. At saturation the heat on B1 is 3.25 eV, with chemical potentials, counted from the elements at 0 K, of −2.09 eV for N and −0.67 eV for B, in equilibrium with solid V₃B₄ from our own calculations, solid VB from the Materials Project and solid BN from the Materials Project. That heat depends on how stable solid V₃B₄ really is, for which only a predicted structure was used. The higher the heat at saturation, the less dissolves there. The other elements' sites weren't calculated, and may be cheaper. The host lies 50 meV per atom above its competing phases of other formulas, and is taken as level with them for the chemical potentials, which is a convention: setting them by the host and some of those phases could move a heat by many times that much.", "With the N on B1, relaxing moves the nearest atom, B, by 0.25 Å outwards. The N ends 0.58 Å off the site, and as nearest neighbours has 1 B at 1.49 Å. By the cell's stress and the host's bulk modulus, each atom of N would swell the crystal by 1.2 Å³, or 12% of a mean atom's volume. The solute is set against the supercell relaxed without it, which lies 0.04 eV under the undistorted crystal. This state has no moments, and no run started with one on the solute.", "On B2 the N would change the volume by +1.2 Å³, and has 2 B at 1.60 to 2.32 Å and 6 V at 2.12 to 2.25 Å.", "No site between the atoms was calculated. Each cell was relaxed again after the N had been pushed 0.3 Å off its place, so that no symmetry could hold it. That gained no more than 0.02 eV. A lower form may still have been missed. Zero-point motion and the entropy of vibrations are left out."]}, "run_times": {"this_property": ["Choice of a supercell: 3 s on 16 vCPUs (AMD EPYC).", "r²SCAN single point, 9 runs: from 18 s (20 atoms, 768 k-points) to 5.6 min (80 atoms, 192 k-points) on 16 vCPUs (Intel Xeon), summing to 24 min.", "r²SCAN relaxation in a fixed cell, 6 runs (80 atoms, 3×3×3 k-mesh): from 80 s to 3.1 min (both of those: 7 steps) on 16 vCPUs (Intel Xeon), summing to 14 min.", "Together these used 10 vCPU-hours.", "Its runs, timed or not, include those on the perfect crystal, but not any shared ones behind its elements' energies and its competing phases."]}}